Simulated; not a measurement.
{"formula": "CuAlTe2", "space_group": "I-42d", "property": "point defect", "of": {"defect": "Mg on Al's site"}, "method": {"name": "r²SCAN+rVV10 supercell at one k-point, searched from several starting structures in PBEsol, corrected for its size, and set against HSE06's band edges", "program": "VASP 6.6.1, with our DFT code for the band edges and the permittivity, and pydefect 0.10.1 for the correction", "known_error": "Twenty-four acceptors' levels were 0.26 eV from measured ones on average, and mostly too deep; formation energies were 0.5 eV off for Schottky and Frenkel pairs, nearly all in halides, and a like calculation of neutral oxygen vacancies was 0.8 eV off."}, "notes": ["Charges from +1 to −1 were calculated, in a supercell of 48 atoms whose images lie 11.2 Å apart. There, at one mean-value k-point, away from Γ, VASP relaxed six defect structures with PBEsol, and then, with r²SCAN+rVV10, the best at each charge that the defect held. A relaxation stops, often at its first step in the second functional, once it is predicted to gain under 4 meV more in the first or 8 meV in the second, and that gain is counted. One that runs out of steps may have up to 50 meV left. The size correction (after Kumagai and Oba) uses a static permittivity of 9.9 to 10.3 by axis.", "Only the nearest neighbours are listed, so longer bonds may be left out.", "The remaining notes are on the crystal's structure and ground state.", "r²SCAN+rVV10 puts Cu's and Ag's filled d levels too high, so such a compound's gap is typically 0.6 to 1.1 eV too narrow, and can close.", "With spin–orbit coupling a gap in r²SCAN+rVV10 is usually too narrow, so it needn't be nearer the real one than the gap without."], "structure": {"cell": {"a": 6.014, "c": 11.955}, "sites": [["Cu", "4a", 0, 0, 0], ["Al", "4b", 0, 0, 0.5], ["Te", "8d", 0.2408, 0.25, 0.125]], "relaxed_in": "r²SCAN+rVV10", "starting_structure": "a calculated one from the Materials Project"}, "values": {"host_band_gap_eV": 2.26, "stable_charges": [0, -1], "transition_levels": [{"charges": "0/-1", "above_valence_band_eV": 0.06, "below_conduction_band_eV": 2.21, "kind": "shallow acceptor"}], "formation_energy_with_fermi_level_at_valence_band_top_eV": {"0": 0.82, "-1": 0.88}, "formation_energy_with_fermi_level_in_mid_gap_eV": -0.25, "growth_for_these_energies": {"favours_the_defect": "most", "chemical_potentials_from_elements_at_0_K_eV": {"Mg": -1.97, "Al": -1.35}, "in_equilibrium_with": ["solid Cu₅Te₄ from our own calculations", "solid MgTe from the Materials Project", "solid MgTe₂ from the Materials Project"]}}, "ground_state": {"method": "r²SCAN+rVV10", "program": "our DFT code", "energy_above_hull_meV_per_atom": 0, "magnetic_order": "none"}, "notes_on_the_results": {"notes": ["Aligned by the mean electrostatic potential, HSE06's valence-band top lies 0.48 eV below r²SCAN+rVV10's, and its conduction-band bottom 0.07 eV above r²SCAN+rVV10's, whose gap is 1.71 eV with the supercell's settings. These values leave out spin–orbit coupling, which narrows the ground state's gap by 0.16 eV. Unless it is said below, a deep level stays put while those edges move, so its depth changes by that edge's shift.", "The level (0/−1) is shallow: no deeper state of its hole was found by a search that began in PBEsol, and a hydrogen-like model with a calculated band mass of 0.41 free-electron masses binds it by roughly 0.056 eV.", "At a charge of −1, it has 4 Te at 2.72 Å, where Al had 4 Te at 2.63 Å.", "With the Fermi level less than 1.38 eV below the conduction-band bottom its energy is below zero, so it would form until it had pushed the Fermi level back."]}, "run_times": {"this_property": ["Our DFT code, r²SCAN single point, 2 runs (8 atoms): 8 s (75 k-points) and 12 s (200 k-points) on 4 vCPUs (AMD EPYC).", "Our DFT code, r²SCAN single point with band energies, 3 runs (8 atoms): from 6 s (5×5×5 k-mesh, bands at 4 k-points) to 10 s (75 k-points, bands at 49 k-points) on 4 vCPUs (AMD EPYC), summing to 23 s.", "Our DFT code, HSE06 single point with band energies (8 atoms, 75 k-points, bands at 4 k-points): 73 s on 16 vCPUs (AMD EPYC).", "Our DFT code, r²SCAN DFPT Γ-point phonons, permittivity and Born charges with their ground state (8 atoms, 75 k-points, 7×7×7 k-mesh for the density and further k-points of its own for the field's response): 46 s on 16 vCPUs (AMD EPYC).", "pydefect, finite-size charge corrections, 5 runs: 2 to 3 s each on 4 vCPUs (AMD EPYC), summing to 14 s.", "Its runs, timed or not, include those on the perfect crystal, and any on an element, but not those behind its hull of competing phases."]}}